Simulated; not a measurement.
{"formula": "Ag2InGaO4", "space_group": "P-3m1", "property": "point defect", "of": {"defect": "Ga vacancy"}, "method": {"name": "r²SCAN supercell at one k-point, searched from several starting structures in PBEsol, corrected for its size, and set against HSE06's band edges", "program": "VASP 6.6.1, with our DFT code for the band edges and the permittivity, and pydefect 0.10.1 for the correction", "known_error": "This sort of defect wasn't checked systematically, but donors' levels deeper than 0.1 eV were 0.4 eV from measured ones on average, and anion vacancies' 0.6 eV, and localised holes were up to 0.8 eV too deep; formation energies were 0.5 eV off for Schottky and Frenkel pairs, nearly all in halides, and a like calculation of neutral oxygen vacancies was 0.8 eV off."}, "notes": ["Charges from +3 to −3 were calculated, in a supercell of 96 atoms whose images lie 10.8 Å apart. There, at one mean-value k-point, away from Γ, VASP relaxed 30 defect structures with PBEsol, and then, with r²SCAN, the best at each charge that the defect held. A relaxation stops, often at its first step in the second functional, once it is predicted to gain under 4 meV more in the first or 8 meV in the second, and that gain is counted. One that runs out of steps may have up to 50 meV left. The size correction (after Kumagai and Oba) uses a static permittivity of 7.8 to 11.2 by axis.", "At a charge of −1 or above, the vacancy's holes can bond the anions around it in many ways. So further starting structures brought those anions together, or moved one towards the empty site. The most promising new structures, if any, were also relaxed in r²SCAN, and count where it finds them clearly lower. A still lower one isn't ruled out.", "The remaining notes are on the crystal's structure and ground state.", "r²SCAN puts Cu's and Ag's filled d levels too high, so such a compound's gap is typically 0.8 to 1.5 eV too narrow, and can close."], "caution": "Some of these results are doubtful; see the notes after them.", "structure": {"cell": {"a": 3.129, "c": 12.581}, "sites": [["Ag", "2d", "1/3", "2/3", 0.2575], ["In", "1a", 0, 0, 0], ["Ga", "1b", 0, 0, 0.5], ["O", "2d", "1/3", "2/3", 0.0915], ["O", "2d", "1/3", "2/3", 0.4242]], "relaxed_in": "r²SCAN", "starting_structure": "a calculated one from the Open Quantum Materials Database"}, "values": {"host_band_gap_eV": 1.75, "stable_charges": [1, -1, -2, -3], "further_charges_may_be_stable": true, "transition_levels": [{"charges": "+1/-1", "above_valence_band_eV": 0.48, "below_conduction_band_eV": 1.27}, {"charges": "-1/-2", "above_valence_band_eV": null, "below_conduction_band_eV": null}, {"charges": "-2/-3", "above_valence_band_eV": 1.28, "below_conduction_band_eV": 0.47, "kind": "hole localised at the defect"}], "formation_energy_with_fermi_level_at_valence_band_top_eV": {"+1": 4.75, "-1": 5.72, "-2": 6.24, "-3": 7.52}, "formation_energy_with_fermi_level_in_mid_gap_eV": 4.49, "growth_for_these_energies": {"chemical_potentials_from_elements_at_0_K_eV": {"Ga": -4.31}, "in_equilibrium_with": ["the phases into which the crystal would decompose, in its place", "elemental Ag", "solid AgGaO₂ from the Materials Project", "solid AgInO₂ from the Materials Project", "solid In₂O₃ from the Materials Project"]}, "unpaired_electrons": {"+1": 0, "-1": 0, "-2": 1, "-3": 0}, "capture_of_a_carrier": {"charge_before": -2, "captures": "electron", "zero_phonon_line_eV": 0.47, "relaxation_energy_eV": 0.43, "mean_phonon_energy_meV": 47, "huang_rhys_factor": 9.2, "classical_barrier_to_nonradiative_capture_eV": 0.0, "emission_peak_if_radiative_eV": null, "emission_width_at_300_K_eV": null}}, "ground_state": {"method": "r²SCAN", "program": "our DFT code", "energy_above_hull_meV_per_atom": 49, "magnetic_order": "none"}, "notes_on_the_results": {"notes": ["Aligned by the mean electrostatic potential, HSE06's valence-band top lies 0.67 eV below r²SCAN's, and its conduction-band bottom 0.24 eV above r²SCAN's, whose gap is 0.84 eV with the supercell's settings. Unless it is said below, a deep level stays put while those edges move, so its depth changes by that edge's shift.", "The level (+1/−1) is where those two charges cross, but the charge 0 may be stable between them, since its hole might trap itself in so polar a crystal, and no distortion that would trap it was calculated. The charge of +1 may not be stable at all, since the state at a charge of 0 may lie lower. The level (−1/−2) isn't settled, since if the localised hole comes out too deep, it comes out too near the valence band. The crossing (−1/−3) doesn't depend on that, and lies 0.90 eV above the valence-band top. At the level (−2/−3) the hole is localised on a single O (one with 1 Ag and 2 Ga neighbours). Its energy is taken from the orbital that it empties, in the distorted cell with that orbital filled, since r²SCAN would spread it out, and moves with the valence-band top from r²SCAN to HSE06.", "At a charge of −3, its 6 nearest O (at first 2.04 Å away) move about 0.3 Å outwards. At a charge of −1, its 6 nearest O (at first 2.04 Å away) move by up to 0.6 Å outwards and 0.2 Å inwards, and two O have formed a bond of 1.53 Å. At a charge of +1, one O atom nearby moves 2.1 Å, into the empty site, and then has 2 O at 1.48 Å. At a charge of −2 the defect has the localised hole. 58% of its orbital is on one O, with 12% on one Ag nearby. The O's 2 bonds to Ga, of 1.93 Å, lengthen by 0.09 Å, and its bond to Ag, of 2.02 Å, lengthens by 0.01 Å.", "By these energies the crystal can't form from O₂ at 1000 K and 1 bar (−1.10 eV for O), so, of the growths that its competing phases allow, the one that needs the least of that gas is taken, whether or not it is the best. These energies put the crystal 49 meV per atom above its competing phases of other formulas, so it is taken as level with them, which narrows the chemical potentials' range or fixes them.", "At a charge of −2 the defect can capture an electron from the conduction-band bottom, which frees 0.47 eV. The atoms then move, by 1.9 amu^½ Å in mass-weighted distance, and give 0.43 eV to phonons, so the emission peaks at 0.04 eV. Of that relaxation, 0.15 eV is the correction for the cell's size, mostly for the ions' polarisation beyond it. The motion and its forces are only those within the cell. By the forces that set off that motion, the phonons' mean energy is 47 meV, and so the Huang–Rhys factor is 9.2. That makes the band 0.33 eV wide at half its height in the cold, and 0.39 eV at 300 K. The two states' parabolas cross 0.00 eV up, which is the classical barrier to capture without light. Any error in HSE06's gap passes into these energies. Stiff modes rule the phonons' mean energy, so the Huang–Rhys factor is a lower bound. By these energies so much of what the capture frees goes to phonons that it would hardly give light, so its peak and width are only for information. In our tests in GaN, this method's emission peaks were 0.15 to 0.9 eV too low.", "These further numbers aren't settled. A state at a charge of 0 isn't counted, since this method can't put a further, loosely held hole on the same footing as the trapped first one. If it is counted, then by r²SCAN's own states, at +1, 0, −1, −2 and −3, without the trapped one, the metastable (0/−1) lies 0.27 eV above the valence-band top. A carrier in a wide orbital is counted from its band edge there, and moves with it from r²SCAN to HSE06. The energy of so spread a hole depends on the cell. At its one k-point, the perfect crystal's highest filled level lies 0.02 eV below the valence-band top.", "These numbers aren't settled, and are only for information. Counted from the valence-band top, the runs put the level (−1/−2) at 0.53 eV.", "The size correction reaches 2.1 eV, so the energy at a charge of −3 is less sure. Only the nearest neighbours are listed, so longer bonds may be left out."]}, "run_times": {"this_property": ["Our DFT code, r²SCAN single point (8 atoms, 144 k-points): 5 s on 4 vCPUs (Intel Xeon 6975P-C).", "Our DFT code, HSE06 single point with band energies (8 atoms, 225 k-points, bands at 2 k-points): 49 s on 16 vCPUs (AMD EPYC).", "Our DFT code, r²SCAN single point with band energies (8 atoms, 225 k-points, bands at 4 k-points): 5 s on 4 vCPUs (Intel Xeon).", "Our DFT code, r²SCAN DFPT Γ-point phonons, permittivity and Born charges with their ground state (8 atoms, 225 k-points, further k-points of its own for the field's response): 2.6 min on 4 vCPUs (Intel Xeon Platinum 8488C).", "pydefect, finite-size charge corrections, 40 runs: 2 to 6 s each on 4 vCPUs, summing to 97 s.", "Its runs, timed or not, include those on the perfect crystal, and any on an element, but not those behind its hull of competing phases."]}}